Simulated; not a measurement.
{"step": "SiBr2N(CH3)2* → N(CH3)2* + SiBr2*", "face": "C49-TiSi₂(021)", "about": "Part of a network of reactions for the thermal atomic layer deposition of TiSi2 on itself. The slab was cut from the crystal at rev-vdW-DF2's lattice (a = 3.537, b = 13.585, c = 3.572 Å), and is 8.6 Å thick, with its lowest 56% of atoms held and Si outermost. In rev-vdW-DF2 it had the lowest surface energy, by only 0.1%, of 34 endings of 9 low-index faces that aren't polar, each in its smallest cell, at chemical potentials midway between those of the film's equilibria with its two neighbouring solids. In rev-vdW-DF2's tests of this slab with Cl, CO and an adatom, a finer k-mesh than the energies' moved an energy of adsorption by up to 0.010 eV (0.7%), a wider cell (where the site was the same) by 0.01 eV (0.8%), and more held layers by 0.04 eV (3.3%), where the percentages are of those energies' mean size. By rev-vdW-DF2's static energies this ending would take up more Si even at the film's Si-poor limit, so a lone fragment here binds to a face that would probably be partly covered. The solid TiSi2 of a cycle's reactions is the usual form, against which this one's static energy is -0.015 eV an atom in rev-vdW-DF2. The film is taken to be this form of the crystal, though it may grow in another, or be amorphous.", "method": "Plane-wave PAW DFT in our DFT code. rev-vdW-DF2 made the structures and vibrations, from starts that learned potentials proposed, and r²SCAN+rVV10, optB88-vdW and RPBE are single points on those structures. optB88-vdW is close kin to rev-vdW-DF2, so their agreement shows little, and RPBE has no dispersion, so it binds large fragments too weakly. A star marks what is adsorbed. Each fragment is alone in its cell on a clean face, where a film that grows is crowded and rough. Energies are electronic, with no zero-point energy unless they say so. The slab is Ti30Si60, with its lowest 50 atoms held, in a cell of 1.36 nm² by 25 Å, with a dipole correction. Its k-mesh is 2×2 shifted for structures and 3×3 for energies, which are extrapolated from a Gaussian smearing of 0.2 eV. Each energy had a search for lower electronic states. rev-vdW-DF2's also tested for a magnet, and the other methods have spin only where it found one. Wavenumbers are with the slab held still, so by the reduced mass the stretch of a bond to one of its atoms is too low, by up to about half where that atom is much the lighter. Reactants and products are each at their lowest found, and apart, from runs that aren't among those timed here. Atoms count as bonded within 1.22 times the sum of their covalent radii plus 0.1 Å, and hollows of different stacking aren't told apart.", "search": "The learned potential PET-MAD began 18 scans and 40 guesses with the bonds half made, and refined the lowest, which it also tried at 24 other places. Another learned potential climbed from 32 copies of the lowest tops. DFT tried 3 of the lowest paths, and a lower one may exist. Moves between sites and conformers are taken to be faster than the step. One calculator jumped between all these structures, which is the likely cause of any warning on its trajectory's energy.", "known_errors": ["Against 15 barriers of small molecules on Ru, Rh, Ir and NiAl, derived from measurements (three are those of functionals that match molecular beams, one of them RPBE), the mean absolute error was 0.41 eV (46% of the mean size) in rev-vdW-DF2, 0.50 (55%) in r²SCAN+rVV10, 0.35 (39%) in optB88-vdW and 0.16 (18%) in RPBE. On average rev-vdW-DF2 put the 7 from the gas 0.56 eV (77%) too low, the 5 splittings on the surface 0.29 eV (31%) too low and the 3 recombinations 0.28 eV (22%) too high. In rev-vdW-DF2, 29 differences between them of over 0.2 eV (0.87 on average) were 58% off, and 86% had the right sign. So rev-vdW-DF2 missed our pass mark (0.2 eV and 25%, with differences under 50% off and 85% right in sign). RPBE met it. Trends between faces are barely tested. No measured case had a halogen, a precursor or a large ligand, or was on Mo or a silicide.", "A random 162 steps were searched again on PET-MAD alone, about three times as hard and from another seed. In rev-vdW-DF2 its top was over 0.1 eV lower (about 14% of a typical barrier) in 24, and that much higher in 11. Only 10 of the lower ones were converged saddles that lead to the products, and those were at most 0.5 eV lower.", "As a test of the program alone, VASP made r²SCAN+rVV10 single points on the same structures for 1099 steps of smaller fragments without spin. Its barriers differed from our DFT code's by a mean 0.004 eV (0.6% of their mean size), and by at most 0.03."], "outcome": "The top is a saddle that was converged on DFT's forces, with a negative curvature along its mode. DFT relaxations from its two sides gave the structures before and after it. Those could stop at 0.05 eV/Å, so either may be a shelf and no true minimum.", "top_above_the_reactants_eV": {"rev-vdW-DF2": 0.38, "r²SCAN+rVV10": 0.36, "optB88-vdW": 0.37, "RPBE": 0.43, "range": "0.07 eV, 18% of their mean size (0.02 eV without RPBE)"}, "reaction_energy_eV": {"rev-vdW-DF2": -0.33, "r²SCAN+rVV10": -0.5, "optB88-vdW": -0.33, "RPBE": -0.34, "range": "0.17 eV, 45% of their mean size (0.17 eV without RPBE)", "signs": "agree"}, "rates": {"about": "By transition-state theory, at kT/h over the highest in free energy of the top and the two sides, with no tunnelling, diffusion or count of equivalent paths. Where two fragments meet, a constant is per site, and is to be multiplied by both coverages. The adsorbate's atoms vibrate harmonically on a rigid slab, with imaginary modes and those under 50 cm⁻¹ raised to that, which understates the entropy of what is loosely bound.", "°C": [200, 300, 400], "forward": {"rev-vdW-DF2_zero_point_change_to_the_top_eV": -0.05, "rev-vdW-DF2_prefactor_over_the_top_at_300_°C_per_s": "1.0e+13", "log10_rate_constant_per_s": {"rev-vdW-DF2": [9.5, 10.1, 10.6], "r²SCAN+rVV10": [9.6, 10.2, 10.7], "optB88-vdW": [9.5, 10.2, 10.6], "RPBE": [8.9, 9.7, 10.2], "range": [0.7, 0.5, 0.5], "range_without_RPBE": [0.1, 0.1, 0.1]}}, "backward": {"rev-vdW-DF2_zero_point_change_to_the_top_eV": -0.03, "rev-vdW-DF2_prefactor_over_the_top_at_300_°C_per_s": "1.0e+13", "log10_rate_constant_per_s": {"rev-vdW-DF2": [5.8, 7.1, 8.0], "r²SCAN+rVV10": [4.1, 5.7, 6.8], "optB88-vdW": [5.9, 7.2, 8.1], "RPBE": [5.2, 6.6, 7.6], "range": [1.8, 1.5, 1.3], "range_without_RPBE": [1.8, 1.5, 1.3]}}}, "in_rev-vdW-DF2": {"apart": {"SiBr2N(CH3)2*": "N to 1 Si; Si to 1 Si and 1 Ti", "SiBr2*": "Si to 2 Si", "N(CH3)2*": "N to 1 Si and 1 Ti"}, "along_the_path": {"before": {"eV_against_the_top_on_the_structures_mesh": -0.29, "parting_N5–Si10_Å": 1.96, "bonded": "N to 1 Si; Si to 2 Si and 1 Ti; Br to 1 Si"}, "top": {"eV_against_the_top_on_the_structures_mesh": 0.0, "parting_N5–Si10_Å": 2.7, "bonded": "N to 1 Si; Si to 2 Si and 1 Ti"}, "after": {"eV_against_the_top_on_the_structures_mesh": -0.62, "parting_N5–Si10_Å": 3.97, "bonded": "N to 1 Si and 1 Ti; Si to 2 Si and 1 Ti"}}, "at_the_top": {"bonds_to_the_slab_Å": {"N5–Si(s)": [1.81], "Si10–Si(s)": [2.51, 2.89], "Si10–Ti(s)": [2.55]}, "own_bonds_Å": {"C1–N5": 1.47, "N5–C6": 1.47, "Si10–Br11": 2.3, "Si10–Br12": 2.34}, "bader_charge_e": -0.91, "bader_charges_e": {"C1": 0.3, "N5": -1.37, "C6": 0.31, "Si10": 0.95, "Br11": -0.6, "Br12": -0.57}, "work_function_eV": {"clean": 4.95, "with_it": 4.74}, "d_band_centre_of_the_bonded_atoms_when_clean_eV": 1.01, "largest_move_of_a_slab_atom_Å": 0.18, "wavenumbers_cm-1": "120i 34 46 51 81 88 97 134 155 167 214 248 267 301 318 328 387 518 908 1024 1064 1114 1121 1213 1385 1408 1409 1424 1430 1450 2865 2879 2959 2961 3003 3013", "structure_Å": "C1 0.00 0.00 2.07; H2 1.10 0.15 2.03; H3 -0.50 0.83 1.54; H4 -0.31 0.03 3.13; N5 -0.39 -1.29 1.48; C6 0.19 -2.39 2.26; H7 1.29 -2.37 2.24; H8 -0.15 -2.31 3.31; H9 -0.14 -3.36 1.86; Si10 -3.08 -1.37 1.27; Br11 -3.40 0.28 2.84; Br12 -3.10 -3.17 2.78; Si(s) -0.41 -1.48 -0.31; Ti(s) -2.88 -1.60 -1.25; Si(s) -3.02 1.03 -0.33; Si(s) -5.30 -1.66 0.13"}}, "run_times": ["a search for a fragment's poses with the learned potential PET-MAD (102 atoms): 771 s on 16 vCPUs (Intel Xeon).", "a search for a step's saddles with the learned potential PET-MAD (102 atoms): 1,172 s on 16 vCPUs (AMD EPYC).", "rev-vdW-DF2 search for a saddle and its ends in our DFT code, with the learned potential PET-MAD choosing the steps, 2 runs (102 atoms): 385 to 3,038 s each on 16 vCPUs (AMD EPYC).", "rev-vdW-DF2 relaxation of a slab in our DFT code (90 atoms): 52 s on 16 vCPUs (Intel Xeon).", "rev-vdW-DF2 single point on a slab in our DFT code, with a search for lower electronic states, 3 runs (90 to 102 atoms): 31 to 1,629 s each on 16 vCPUs (AMD EPYC, Intel Xeon).", "r²SCAN+rVV10 single point on a slab in our DFT code, with a search for lower electronic states, 2 runs (90 to 102 atoms): 119 to 696 s each on 16 vCPUs (AMD EPYC, Intel Xeon).", "optB88-vdW single point on a slab in our DFT code, with a search for lower electronic states, 2 runs (90 to 102 atoms): 33 to 39 s each on 16 vCPUs (AMD EPYC).", "RPBE single point on a slab in our DFT code, with a search for lower electronic states, 2 runs (90 to 102 atoms): 44 to 152 s each on 16 vCPUs (AMD EPYC).", "searches for saddles and their ends with a learned potential, and not DFT (102 atoms): 22 s on one shared H100.", "rev-vdW-DF2 force constants of an adsorbate by finite differences in our DFT code, 2 runs (102 atoms): 824 to 1,543 s each on 16 vCPUs (Intel Xeon)."]}